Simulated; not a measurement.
{"film": "amorphous InGaZnO₄", "guest": "Pt", "charge": "+2", "method": "Plane-wave PAW DFT in our DFT code, at Γ, in fixed periodic cells with one added atom of the guest. Many starts were proposed by a learned potential, and r²SCAN found every structure here, with a cutoff of 330 eV, coarse grids and a held total spin. Energies are single points at those structures, with a free spin and the program's search for lower electronic states, in r²SCAN, r²SCAN+rVV10 and PBEsol at 570 eV, and in HSE06 and DD-PBE0 at 510 eV. (The cutoffs are smooth, and the program's warnings quote their upper ends, 10% higher.) Another method may prefer another site, spin or path than r²SCAN's. DD-PBE0 is PBE0 with 1/ε∞ of exact exchange, here 0.25. A full shell with a wide gap was tested for a magnetic state only in r²SCAN. There is no spin–orbit coupling, and no thermal or zero-point term. A cell's highest filled and lowest empty Kohn–Sham levels are given where they lie at the guest, shifted for its images, which can put them outside the gap.", "cells": "The film is modelled by 6 periodic cells, with no surface, which were chosen from 8 for a low energy and a wide gap. First the learned potential PET-MAD-S 1.6 quenched them from the melt at a median rate of about 60 K/ps, with springs to keep hot anions from pairing. r²SCAN, in an earlier build of our DFT code, then aged each by keeping whichever of over 100 local disturbances lowered it, and r²SCAN+rVV10 relaxed it to zero stress. This record uses 3 of them.", "check_against_measurements": "This film and charge haven't been checked. In the method's main check, which it missed, singly charged ions' barriers in SiO₂ and As₂Se₃ were about a quarter too low. Six looser comparisons were from 56% too low to 31% too high, and four disputed or doubtful measurements were missed by factors of 2 to 9.", "known_errors": "Cells' barriers scatter by a median 21% of their mean. A missed chain leaves a barrier too high, and a missed site too low. Searched twice as hard from another seed, 11 barriers under 2.8 eV moved by a mean of 7% (37% at worst). Higher ones are usually too high: 11 moved by a mean of 12% (39% at worst), mostly downwards. The RPA, at r²SCAN's structures, differed from 113 full shells' barriers by a mean of 4%, and VASP's r²SCAN from 14 barriers by 1%. In cells four times as large, 9 barriers at charge +1 moved by a mean of 1.4%, and 3 other saddles weren't found again. Real films have rarer and deeper traps, and other defects, than a few small cells do.", "film_alone": {"atoms_in_a_cell": {"Ga": 15, "In": 15, "O": 60, "Zn": 15}, "density_g_per_cm3": 6.12, "r²SCAN_permittivity_at_Γ_as_a_median_of_three_cells": {"static": 12.6, "optical": 3.97}, "gap_at_Γ_eV": {"r²SCAN": 1.51, "r²SCAN+rVV10": 1.47, "PBEsol": 0.96, "HSE06": 2.66, "DD-PBE0": 3.38}}, "definitions": "A cell's barrier is the highest top on the lowest chain of hops found that takes the guest from its lowest site to a site at least 10 Å away, and counts from the lowest site. The search, in r²SCAN, pulled the guest from the low sites in many directions, ran elastic bands between some of them, converged the saddles that mattered, and relaxed to both sides of each. The other methods were run only at the first site and r²SCAN's one or two highest tops, so they can miss their own highest. It's that atom's own barrier, with no field and no other defect. The charge is the whole cell's, and the barrier has no correction for its images. The film's strain energy is that of its atoms as they stand, with the guest taken away, over the untouched film. Its lasting change compares the last site with the first, each emptied and relaxed. Two of the film's atoms count as bonded up to 0.33 Å over their covalent radii's sum, unless both are Si, Ge, B or P and they share two or more N, O or C neighbours. A bond is listed as broken or made only if their distance also changes by over 0.5 Å, and a metal's contacts with metals, Si or Ge aren't listed.", "this_charge's_mean_energy_over_the_stablest_at_mid-gap_eV": {"r²SCAN": 0.0, "HSE06": 0.06}, "mean_barrier_eV": {"r²SCAN": 3.25, "r²SCAN+rVV10": 3.26, "PBEsol": 3.09, "HSE06": 3.32, "DD-PBE0": 3.33}, "methods_spread_percent_of_r²SCAN's": 7, "methods_agree_on_the_cells'_order": true, "rates": {"about": "log₁₀ of the rate a second of such a move, from each method's mean barrier, with an assumed prefactor of 10¹³ a second, no field, and the film and the charge unchanged. An error of 0.2 eV is 1.5 powers of ten at 400 °C.", "100 °C": {"r²SCAN": -30.9, "r²SCAN+rVV10": -31.0, "PBEsol": -28.7, "HSE06": -31.8, "DD-PBE0": -32.0, "r²SCAN's_slowest_and_fastest_cells": [-33.3, -26.4]}, "400 °C": {"r²SCAN": -11.3, "r²SCAN+rVV10": -11.4, "PBEsol": -10.1, "HSE06": -11.9, "DD-PBE0": -11.9, "r²SCAN's_slowest_and_fastest_cells": [-12.6, -8.9]}}, "by_cell": {"cell 1": {"search": "5 paths that a learned potential proposed, 300 pulls and 18 bands met 205 sites and 42 converged saddles, in 11,774 force calls, of which the last 5,109 gained little or nothing.", "barrier_eV": {"r²SCAN": 2.92, "r²SCAN+rVV10": 2.92, "PBEsol": 2.81, "HSE06": 3.11, "DD-PBE0": 3.13}, "r²SCAN": {"lowest_site": {"film's_bonds_changed": {"broken": {"Ga–O": 1}, "made": {"Ga–O": 1}}, "neighbours_Å": "O 1.99, O 2.06, O 2.07, O 2.07, Ga 3.02", "guest's_Bader_charge_e": 0.81, "cell's_moment_μB": 0, "highest_filled_level": {"over_the_film's_valence_edge_eV": -0.09, "share_on_the_guest": 0.57}, "film's_strain_energy_eV": 2.95, "atoms_within_3.6_Å_of_the_guest_xyz": "O -1.05 1.67 0.27; O 1.21 0.79 1.47; O 1.32 -1.59 -0.08; O -1.69 -0.78 -0.92; Ga -0.48 1.52 2.17; O 1.82 0.24 -2.06; Zn 2.04 -0.99 1.73; Ga -2.26 -1.90 0.48; Ga 0.55 -0.76 -2.87; O -1.43 -1.67 2.12; In -2.95 1.03 -0.50; Ga 0.43 -3.15 -0.74"}, "highest_top": {"distance_from_the_lowest_site_Å": 7.7, "film's_bonds_changed_since_then": {"broken": {"Ga–O": 3, "In–O": 1, "Zn–O": 1}, "made": {"Ga–O": 4}}, "neighbours_Å": "O 1.89, O 1.99, O 2.10, Ga 2.39, O 2.56", "guest's_Bader_charge_e": 0.74, "cell's_moment_μB": 0, "highest_filled_level": {"over_the_film's_valence_edge_eV": -0.05, "share_on_the_guest": 0.42}, "film's_strain_energy_eV": 4.92, "atoms_within_3.6_Å_of_the_guest_xyz": "O 0.83 -1.53 0.74; O -0.97 -0.17 -1.73; O -0.99 1.86 -0.07; Ga -1.34 1.10 1.64; O 2.22 0.86 0.96; Zn 2.68 -0.86 -0.02; Ga 0.70 -0.34 -2.80; O 1.33 1.63 -2.18; Zn 1.95 2.32 -0.40; O 2.29 -0.79 -1.91; Ga -2.26 1.56 -1.42; O -0.18 0.96 3.05; Ga -2.49 -1.47 -1.55; Ga 0.06 -3.03 1.41; O -2.75 -0.06 1.91; O -1.34 -2.88 -1.38; Zn 1.81 0.82 3.00"}, "hops": [{"top_eV": 2.42, "neighbours_at_the_top_Å": "O 1.96, O 2.08, O 2.12, O 2.41, In 2.70, In 2.74, Zn 2.77", "next_site_eV": 1.23, "neighbours_there_Å": "O 1.98, O 2.03, O 2.06, O 2.07, In 2.60, In 2.66", "guest_moves_Å": 2.3, "film's_largest_move_Å": 1.1, "lesser_sites_passed": 2}, {"top_eV": 2.58, "neighbours_at_the_top_Å": "O 1.96, O 1.97, O 2.18, O 2.23, In 2.65", "next_site_eV": 0.75, "neighbours_there_Å": "O 2.02, O 2.02, O 2.07, O 2.17, Zn 2.48", "guest_moves_Å": 2.9, "film's_largest_move_Å": 1.9, "lesser_sites_passed": 3}, {"top_eV": 2.57, "neighbours_at_the_top_Å": "O 1.97, O 1.98, O 2.00", "next_site_eV": 1.5, "neighbours_there_Å": "O 2.01, O 2.01, O 2.07, O 2.07, Ga 2.50, Zn 2.95", "guest_moves_Å": 2.3, "film's_largest_move_Å": 0.7, "lesser_sites_passed": 4}, {"top_eV": 2.92, "neighbours_at_the_top_Å": "O 1.89, O 1.99, O 2.10, Ga 2.39, O 2.56", "next_site_eV": 1.25, "neighbours_there_Å": "O 2.02, O 2.06, O 2.07, O 2.08, Zn 2.63", "guest_moves_Å": 1.7, "film's_largest_move_Å": 1.3, "lesser_sites_passed": 2}, {"top_eV": 2.57, "neighbours_at_the_top_Å": "O 1.97, O 1.99, O 2.04, O 2.57", "next_site_eV": 1.26, "neighbours_there_Å": "O 1.99, O 2.05, O 2.07, O 2.09, Ga 2.35", "guest_moves_Å": 1.7, "film's_largest_move_Å": 1.3, "lesser_sites_passed": 2}, {"top_eV": 1.9, "neighbours_at_the_top_Å": "O 1.95, O 2.00, O 2.14, O 2.46, O 2.49, Ga 2.61", "next_site_eV": 1.79, "neighbours_there_Å": "O 1.94, O 1.99, O 2.19, O 2.23, Ga 2.46", "guest_moves_Å": 0.7, "film's_largest_move_Å": 0.6}], "film's_bonds_changed_at_the_end": {"broken": {"Ga–O": 4, "In–O": 5, "Zn–O": 2}, "made": {"Ga–O": 3, "In–O": 3, "Zn–O": 1}}, "lasting_change_in_the_film_eV": -0.46}}, "cell 2": {"search": "9 paths that a learned potential proposed, 337 pulls and 13 bands met 290 sites and 64 converged saddles, in 17,196 force calls, of which the last 5,206 gained little or nothing.", "barrier_eV": {"r²SCAN": 3.42, "r²SCAN+rVV10": 3.45, "PBEsol": 3.28, "HSE06": 3.45, "DD-PBE0": 3.46}, "r²SCAN": {"lowest_site": {"film's_bonds_changed": {"broken": {"Ga–O": 4, "In–O": 6, "Zn–O": 8}, "made": {"Ga–O": 4, "In–O": 9, "Zn–O": 5}}, "neighbours_Å": "O 2.01, O 2.04, O 2.08, O 2.09, Zn 2.64", "guest's_Bader_charge_e": 0.81, "cell's_moment_μB": 0, "highest_filled_level": {"over_the_film's_valence_edge_eV": -0.24, "share_on_the_guest": 0.57}, "film's_strain_energy_eV": 2.67, "atoms_within_3.6_Å_of_the_guest_xyz": "O 1.92 -0.59 0.05; O -0.15 -1.83 0.88; O 0.42 2.01 -0.36; O -1.98 0.53 -0.41; Zn 0.31 2.02 1.67; Zn -2.10 -1.99 0.22; O 1.44 0.45 2.52; In 1.75 -0.96 -2.22; Zn 0.38 -1.27 2.73; Ga 1.67 -2.52 0.26; O 0.30 0.24 -3.02; In -1.42 2.47 -1.29; O -1.55 1.84 2.16; Zn -2.98 0.57 1.29; O 0.83 -2.86 -1.49; Ga 3.04 0.42 1.52; O -2.29 -2.03 -1.72"}, "highest_top": {"distance_from_the_lowest_site_Å": 9.5, "film's_bonds_changed_since_then": {"broken": {"Ga–O": 8, "In–O": 7, "Zn–O": 9}, "made": {"Ga–O": 7, "In–O": 5, "Zn–O": 10}}, "neighbours_Å": "O 1.94, O 1.95, O 2.03, Zn 2.51, Zn 2.64", "guest's_Bader_charge_e": 0.75, "cell's_moment_μB": 0, "highest_filled_level": {"over_the_film's_valence_edge_eV": -0.19, "share_on_the_guest": 0.37}, "film's_strain_energy_eV": 4.49, "atoms_within_3.6_Å_of_the_guest_xyz": "O 1.25 0.77 1.26; O -1.85 -0.63 -0.09; O 1.49 0.51 -1.28; Zn -0.18 -2.46 -0.48; Zn 0.42 2.36 -1.11; O -1.13 2.48 0.16; O -0.41 -2.30 1.54; Ga 0.96 -0.62 -2.65; O -0.55 -1.78 -2.32; In -2.58 0.84 1.24; Ga 0.49 1.23 2.99; In 3.17 0.48 0.72; O -1.33 0.82 2.91; Ga -2.48 -1.44 -1.79; Ga -2.22 -2.44 1.26"}, "hops": [{"top_eV": 3.18, "neighbours_at_the_top_Å": "O 1.95, O 1.96, O 1.99, Zn 2.46", "next_site_eV": 1.59, "neighbours_there_Å": "O 2.00, O 2.06, O 2.08, O 2.14, In 2.53, O 2.54", "guest_moves_Å": 2.2, "film's_largest_move_Å": 2.0, "lesser_sites_passed": 1}, {"top_eV": 3.34, "neighbours_at_the_top_Å": "O 1.98, O 2.10, O 2.10, O 2.26, In 2.74", "next_site_eV": 2.02, "neighbours_there_Å": "O 2.03, O 2.05, O 2.08, O 2.20, O 2.60, In 2.66", "guest_moves_Å": 0.4, "film's_largest_move_Å": 1.0, "lesser_sites_passed": 4}, {"top_eV": 3.33, "neighbours_at_the_top_Å": "O 1.99, O 2.01, O 2.04, O 2.58", "next_site_eV": 0.72, "neighbours_there_Å": "O 1.95, O 1.99, O 2.03, O 2.11, Ga 3.05", "guest_moves_Å": 4.0, "film's_largest_move_Å": 2.5, "lesser_sites_passed": 5}, {"top_eV": 2.15, "neighbours_at_the_top_Å": "O 1.96, O 1.98, O 2.13, Ga 2.83", "next_site_eV": 0.44, "neighbours_there_Å": "O 1.99, O 2.01, O 2.03, O 2.09", "guest_moves_Å": 0.3, "film's_largest_move_Å": 1.8}, {"top_eV": 2.53, "top_is": "the highest point of a pull or a band, as no saddle converged", "neighbours_at_the_top_Å": "O 1.91, O 1.97, O 2.03, Zn 2.84", "next_site_eV": 0.74, "neighbours_there_Å": "O 2.00, O 2.01, O 2.03, O 2.07", "guest_moves_Å": 1.1, "film's_largest_move_Å": 1.5}, {"top_eV": 3.42, "neighbours_at_the_top_Å": "O 1.94, O 1.95, O 2.03, Zn 2.51, Zn 2.64", "next_site_eV": 2.89, "neighbours_there_Å": "O 1.96, O 2.03, O 2.10, O 2.17, Zn 2.45, Zn 2.58", "guest_moves_Å": 3.5, "film's_largest_move_Å": 1.5, "lesser_sites_passed": 2}], "film's_bonds_changed_at_the_end": {"broken": {"Ga–O": 9, "In–O": 8, "Zn–O": 7}, "made": {"Ga–O": 7, "In–O": 4, "Zn–O": 6}}, "lasting_change_in_the_film_eV": 0.12}}, "cell 3": {"search": "8 paths that a learned potential proposed, 306 pulls and 16 bands met 236 sites and 59 converged saddles, in 15,261 force calls, of which the last 5,693 gained little or nothing.", "barrier_eV": {"r²SCAN": 3.4, "r²SCAN+rVV10": 3.41, "PBEsol": 3.17, "HSE06": 3.4, "DD-PBE0": 3.41}, "r²SCAN": {"lowest_site": {"film's_bonds_changed": {"broken": {"Ga–O": 1}}, "neighbours_Å": "O 2.04, O 2.06, O 2.10, O 2.13, Zn 2.80", "guest's_Bader_charge_e": 0.82, "cell's_moment_μB": 0, "highest_filled_level": {"over_the_film's_valence_edge_eV": -0.47, "share_on_the_guest": 0.44}, "film's_strain_energy_eV": 2.78, "atoms_within_3.6_Å_of_the_guest_xyz": "O 0.94 1.75 -0.47; O -0.94 -1.67 0.75; O 1.86 -0.69 -0.68; O -1.87 0.46 0.91; Zn -0.82 -1.16 -2.41; O 0.19 1.12 2.75; Ga -2.79 -1.22 0.06; In -1.06 -0.54 2.80; In 0.36 2.79 1.41; Ga 2.57 -1.68 0.73; O 0.70 -0.05 -3.09; Zn 0.95 1.81 -2.48; Ga -0.15 -3.26 0.24; O 2.28 -0.72 2.26; Zn 2.85 1.79 0.11; O -0.34 -3.03 -1.58; Ga 2.19 -0.98 -2.55; O -2.57 -1.64 -1.73"}, "highest_top": {"distance_from_the_lowest_site_Å": 9.2, "film's_bonds_changed_since_then": {"broken": {"Ga–O": 2, "In–O": 2, "Zn–O": 5}, "made": {"Ga–O": 2, "In–O": 1, "Zn–O": 3}}, "neighbours_Å": "O 1.97, O 2.04, O 2.06, O 2.42, O 2.56, Zn 2.58", "guest's_Bader_charge_e": 0.8, "cell's_moment_μB": 0, "highest_filled_level": {"over_the_film's_valence_edge_eV": 0.59, "share_on_the_guest": 0.57}, "film's_strain_energy_eV": 4.87, "atoms_within_3.6_Å_of_the_guest_xyz": "O -1.91 -0.27 0.37; O 0.35 -0.49 -1.95; O 0.03 0.50 1.99; O 1.19 2.11 0.00; O 2.20 -1.01 0.85; Zn 2.02 -1.23 -1.02; Ga 1.29 1.83 1.77; Ga -1.84 0.57 2.15; Zn 0.97 -2.26 1.72; In -2.79 -1.24 -1.22; O -0.59 -3.16 0.94; In -0.62 3.27 -0.78; Zn -1.03 0.49 -3.27; O -0.59 2.19 -2.65; O -1.79 2.93 1.02"}, "hops": [{"top_eV": 2.66, "neighbours_at_the_top_Å": "O 2.00, O 2.01, O 2.12, O 2.52, Zn 2.53, Zn 2.58", "next_site_eV": 1.13, "neighbours_there_Å": "O 2.02, O 2.05, O 2.06, O 2.08, Zn 2.74", "guest_moves_Å": 4.3, "film's_largest_move_Å": 1.2, "lesser_sites_passed": 4}, {"top_eV": 3.32, "neighbours_at_the_top_Å": "O 2.02, O 2.07, O 2.13, O 2.24, Ga 2.41", "next_site_eV": 1.85, "neighbours_there_Å": "O 1.98, O 2.01, O 2.05, O 2.13, In 2.55", "guest_moves_Å": 2.6, "film's_largest_move_Å": 0.9, "lesser_sites_passed": 3}, {"top_eV": 3.01, "neighbours_at_the_top_Å": "O 1.97, O 2.02, O 2.04, O 2.45, In 2.62", "next_site_eV": 1.13, "neighbours_there_Å": "O 2.03, O 2.04, O 2.06, O 2.08, In 2.58", "guest_moves_Å": 1.9, "film's_largest_move_Å": 0.6, "lesser_sites_passed": 1}, {"top_eV": 3.38, "neighbours_at_the_top_Å": "O 2.01, O 2.04, O 2.10, O 2.35, In 2.59, Zn 2.87", "next_site_eV": 1.36, "neighbours_there_Å": "O 2.00, O 2.01, O 2.05, O 2.13, O 2.48, In 2.55", "guest_moves_Å": 1.9, "film's_largest_move_Å": 1.3, "lesser_sites_passed": 1}, {"top_eV": 3.4, "neighbours_at_the_top_Å": "O 1.97, O 2.04, O 2.06, O 2.42, O 2.56, Zn 2.58", "next_site_eV": 2.02, "neighbours_there_Å": "O 2.01, O 2.10, O 2.11, O 2.14, Zn 2.45", "guest_moves_Å": 2.6, "film's_largest_move_Å": 2.0, "lesser_sites_passed": 6}, {"top_eV": 3.33, "neighbours_at_the_top_Å": "O 1.95, O 1.98, O 2.00, Zn 2.45", "next_site_eV": 0.08, "neighbours_there_Å": "O 2.02, O 2.03, O 2.06, O 2.07, Zn 2.60", "guest_moves_Å": 1.6, "film's_largest_move_Å": 2.5}], "film's_bonds_changed_at_the_end": {"broken": {"Ga–O": 2, "Zn–O": 1}, "made": {"Ga–O": 2, "Zn–O": 1}}, "lasting_change_in_the_film_eV": 0.0}}}, "run_times": ["further relaxations at one charge, in r²SCAN at the searches' cutoff, in our DFT code, 3 runs (106 atoms): 80 to 143 s each on one H100.", "a stretch of the search for hops, in r²SCAN at the searches' cutoff, in our DFT code, 6 runs (106 atoms): 483 to 1,394 s each on one H100.", "searches for saddles and their ends with a learned potential, and not DFT, 6 runs (106 atoms): 407 to 651 s each on one shared H100.", "saddles from proposed paths, in r²SCAN at the searches' cutoff, in our DFT code, 3 runs (106 atoms): 156 to 251 s each on one H100.", "bands that could complete a lower chain, in r²SCAN at the searches' cutoff, in our DFT code, 2 runs (106 atoms): 54 to 105 s each on one H100.", "single points in r²SCAN, with the search for lower states, in our DFT code, 12 runs (105 to 106 atoms): 56 to 790 s each on 8 vCPUs (AMD EPYC 9755).", "single points in r²SCAN, then r²SCAN+rVV10, then PBEsol, with the search for lower states, in our DFT code, 8 runs (106 atoms): 186 to 488 s each on 8 vCPUs (AMD EPYC 9755).", "single points in HSE06, then DD-PBE0, with the search for lower states, in our DFT code, 8 runs (106 atoms): 32 to 45 s each on one H100.", "relaxations of the film with the guest taken out, in r²SCAN at the searches' cutoff, in our DFT code, 3 runs (105 atoms): 335 to 376 s each on 4 vCPUs (AMD EPYC 9755)."]}